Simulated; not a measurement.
{"formula": "LiSnSbCl6", "space_group": "P312", "property": "band gap", "method": {"name": "HSE06, without phonons or spin–orbit coupling, but for the values that name the coupling", "program": "dft", "known_error": "In our tests on 31 oxides and halides of Zn, Cd, Ga, In, Ge, Sn or Sb, HSE06's gap was nearly always narrower than the measured one, by 0.55 eV on average."}, "notes": ["HSE06's band edges were sought on its k-mesh, at points where the ground state's bands lie at or near their edges, and where its own levels pointed to a narrower gap. So a place that symmetry doesn't fix is usually taken from those bands, and is only rough.", "The change that spin–orbit coupling makes to the gap is from HSE06 made self-consistent with it.", "Coordinates of k are in the reciprocal axes of the conventional cell."], "values": {"band_gap_eV": 2.79, "gap_type": "indirect", "valence_top_at": "Γ", "conduction_bottom_at": "near k = (0, 0, 0.45)", "least_direct_gap_eV": 3.05, "least_direct_gap_at": "Γ", "band_gap_with_spin_orbit_eV": 2.52, "least_direct_gap_with_spin_orbit_eV": 2.98}, "structure": {"cell": {"a": 6.624, "c": 6.169}, "sites": [["Li", "1a", 0, 0, 0], ["Sn", "1d", "1/3", "2/3", 0.5], ["Sb", "1e", "2/3", "1/3", 0], ["Cl", "6l", 0.3223, 0.0145, 0.2407]], "relaxed_in": "r²SCAN+rVV10", "starting_structure": "a calculated one from the Alexandria database"}, "ground_state": {"method": "r²SCAN+rVV10", "program": "dft", "energy_above_hull_meV_per_atom": 53, "band_gap_eV": 2.34, "band_gap_with_spin_orbit_eV": 2.08, "magnetic_order": "none"}, "run_times": {"this_property": ["HSE06 single point with band energies, 2 runs (9 atoms): 11 s (3×3×3 k-mesh, bands at 1 k-point) and 17 s (4×4×4 k-mesh, bands at 2 k-points) on 16 vCPUs.", "HSE06+SOC single point with band energies (9 atoms, 3×3×3 k-mesh, bands at 1 k-point): 92 s on 16 vCPUs (Intel Xeon).", "Together these used 32 vCPU-minutes."]}}